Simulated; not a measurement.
{"molecule": "InMe(nBu)", "what": "The cross section and rate for the ionisation of butyl(methyl)indium by electrons, with its polarisability, in the gas", "formula": "C5H12In", "ligands": {"Me": "methyl", "nBu": "butyl"}, "about": "Each species is calculated as one molecule in vacuum, in its lowest form found. Molecules are chosen to fill series, and some have never been made.", "series": ["The ions of MMe(nBu), in the gas", "The ions of InMeX, in the gas"], "method": {"structure": "The lowest form found of the neutral, a doublet, from starts that the learned potential OrbMol-v2 proposed. It was relaxed in ωB97X-D3(BJ), in PySCF.", "cross_section": "The binary-encounter-Bethe (BEB) model of Kim and Rudd (Phys. Rev. A 50, 3954), a formula with no fitted constant, on the binding and kinetic energies of Hartree–Fock orbitals from PySCF 2.15.1. Those are in def2-TZVP. The level with the largest share (100%) of the orbital that ωB97X-D3(BJ)'s ion lacks is moved to ωB97M-V's vertical ionisation energy, as is any that lies above that, and the others keep Hartree–Fock's energies, which are often too deep. The rates depend strongly on those levels, so they're rougher than the peak. It's the total over all the ions that a collision gives, but leaves out excitation followed by autoionisation. Orbitals of like energies are listed together. Atoms beyond Ne have that basis uncontracted, and SBKJC core potentials, after Huo and Kim (Chem. Phys. Lett. 319, 576). Ionisation from those cores is left out.", "on_G₀W₀'s_levels": "The same sum, on ωB97X-D3(BJ)'s orbitals in that basis, with their binding energies from PySCF's G₀W₀ (density-fitted, by analytic continuation), and with no level moved. Each estimates a band of the photoelectron spectrum, without spin–orbit coupling, though beyond about 20 eV a real band often breaks up into satellites. Levels that DFT puts deeper than 40 eV only keep DFT's energies, and are marked so. A level's make-up is Löwdin's, in the free atoms' orbitals. Each spin has levels of its own, which only roughly stand for the ion's multiplets.", "dipole_and_polarisability": "ωB97M-V without its VV10 term, in PySCF, with all electrons in x2c-TZVPPall and diffuse functions. The polarisability is the electronic part alone, from the dipole in small static fields."}, "checks_against_measurements": ["On 13 measured peak cross sections of main-group molecules (etchants, CO2 and halides of Si, Ga, Ge and Sn), BEB on Hartree–Fock's levels is off by a mean of 1.54 Å² (20.6%), and it misses the limits that were set beforehand (20% in values, 50% in their differences, and 85% of those with the right sign). Its mean signed error is -9.8%, and its largest is 3.71 Å². Its differences between related molecules are 38% off, and 10 of the 11 that are clearly not zero have the right sign. On those 13, BEB on G₀W₀'s levels is off by 22.7%, and misses the limits too. On 7 more (alcohols, oxides of nitrogen and C2H2), which are too few to judge, the two are off by 12.5% and 20.6%, or 16.1% and 19.5% with a rough value for SiMe4.", "The rates, and the cross sections away from the peak, aren't checked.", "On 240 measured photoelectron bands up to 20 eV, of 50 small closed-shell molecules with no metal (matched in order), G₀W₀ is off by a mean of 0.24 eV (1.6%) and at most 1.0 eV, which passes the limit of 3% that was set beforehand. On 58 measured first bands of closed shells, many with heavy atoms, G₀W₀ is off by a mean of 0.15 eV (1.3%) and at most 0.5 eV, which passes the limit of 3% that was set beforehand. Radicals' aren't checked.", "On 16 measured polarisabilities (of hydrides, halides, three metallocenes and OsO4), ωB97M-V is off by a mean of 0.31 Å³ (3.6%), which passes the limit of 6% that was set beforehand, as do its trends. It had no case like this one, so this counts as unchecked."], "vertical_ionisation_energy_eV": {"ωB97M-V": 6.57, "PBE0-D3(BJ)": 6.52, "r²SCAN-D4": 6.56, "B2GP-PLYP-D3(BJ)": 6.5, "CCSD(T)": 6.52}, "Hartree–Fock_orbitals_[binding_eV,kinetic_eV,electrons]": [[7.0, 21.3, 1, "moved to the ionisation energy"], [8.8, 30.4, 1], [9.7, 31.8, 1], [11.7, 26.5, 1], [12.5, 31.0, 5], [13.5, 30.7, 2], [14.1, 27.9, 2], [14.4, 25.7, 4], [14.7, 27.5, 2], [15.6, 26.7, 2], [16.8, 24.5, 3], [17.0, 24.0, 1], [20.8, 33.4, 2], [23.4, 36.3, 2], [24.3, 39.6, 2], [26.2, 49.1, 2], [27.2, 119.1, 8], [27.5, 109.3, 2], [29.1, 35.4, 2], [96.7, 89.6, 6], [143.9, 59.7, 2], [305.1, 435.9, 10]], "BEB_cross_section_Å²": {"8 eV": 0.339, "10 eV": 0.91, "12 eV": 1.6, "15 eV": 3.29, "20 eV": 7.21, "30 eV": 12.7, "50 eV": 17.3, "70 eV": 18.3, "100 eV": 17.7, "200 eV": 14.1, "500 eV": 8.33, "1000 eV": 5.08}, "its_peak": {"eV": 72, "Å²": 18.3}, "BEB_rate_coefficient_for_Maxwellian_electrons_m³_per_s": {"kT = 2 eV": {"value": 1.1e-15, "with_the_methods'_highest_and_lowest_ionisation_energies": [1.1e-15, 1.2e-15]}, "kT = 3 eV": {"value": 5.9e-15, "with_the_methods'_highest_and_lowest_ionisation_energies": [5.9e-15, 6e-15]}, "kT = 5 eV": {"value": 2.9e-14, "with_the_methods'_highest_and_lowest_ionisation_energies": [2.9e-14, 3e-14]}, "kT = 10 eV": {"value": 1.3e-13, "with_the_methods'_highest_and_lowest_ionisation_energies": [1.3e-13, 1.3e-13]}}, "on_G₀W₀'s_levels": {"G₀W₀_levels_[binding_eV,kinetic_eV,electrons,make-up]": [[6.7, 23.9, 1, "42% In 5p, 23% In 5s"], [8.5, 31.6, 1, "72% C 2p"], [9.1, 32.9, 1, "74% C 2p"], [11.4, 29.2, 1, "55% C 2p, 23% In 5s"], [11.8, 31.9, 5, "62% C 2p, 32% H 1s"], [12.7, 30.2, 2, "67% C 2p, 22% H 1s"], [13.1, 28.5, 2, "59% C 2p, 34% H 1s"], [13.5, 26.7, 5, "60% C 2p, 36% H 1s"], [13.7, 27.8, 1, "63% C 2p, 25% H 1s"], [14.5, 27.3, 2, "68% C 2p, 27% H 1s"], [15.6, 25.0, 3, "68% C 2p, 26% H 1s"], [15.8, 24.7, 1, "67% C 2p, 27% H 1s"], [18.7, 34.4, 2, "35% H 1s, 31% C 2p"], [20.7, 38.6, 2, "40% C 2s, 30% H 1s"], [21.3, 44.5, 2, "44% C 2s, 36% H 1s"], [22.9, 69.4, 2, "38% In 4d, 32% C 2s"], [23.6, 119.6, 6, "98% In 4d"], [23.7, 103.9, 2, "82% In 4d"], [23.8, 90.4, 2, "66% In 4d"], [25.2, 35.6, 2, "63% C 2s, 24% H 1s"], [84.4, 89.9, 6, "100% In 4p", "DFT's"], [127.5, 60.5, 2, "99% In 4s", "DFT's"], [279.3, 435.5, 10, "99% C 1s", "DFT's"]], "BEB_cross_section_Å²": {"8 eV": 0.269, "10 eV": 0.895, "12 eV": 1.66, "15 eV": 3.95, "20 eV": 8.41, "30 eV": 14.7, "50 eV": 19.6, "70 eV": 20.4, "100 eV": 19.7, "200 eV": 15.5, "500 eV": 9.17, "1000 eV": 5.58}, "its_peak": {"eV": 70, "Å²": 20.4}, "BEB_rate_coefficient_for_Maxwellian_electrons_m³_per_s": {"kT = 2 eV": 1.1e-15, "kT = 3 eV": 6.4e-15, "kT = 5 eV": 3.3e-14, "kT = 10 eV": 1.5e-13}, "agreement": "Its first level, at 6.71 eV, is 2% above ωB97M-V's vertical ionisation energy. Its peak is 12% above that on Hartree–Fock's levels, and its rate at kT = 3 eV is 9% above theirs."}, "in_ωB97M-V": {"dipole_moment_D": 0.76, "mean_polarisability_Å³": 17.0}, "atoms_in_ωB97X-D3(BJ)_Å": "In 0.000 0.000 0.000; C 0.083 -0.679 2.078; H -0.574 -0.065 2.713; H 1.113 -0.615 2.464; H -0.259 -1.724 2.149; C 2.055 -2.355 -0.756; C 3.209 -1.408 -1.089; C 3.098 -0.011 -0.466; C 1.853 0.777 -0.890; H 1.865 -2.394 0.330; H 1.119 -2.063 -1.267; H 2.267 -3.382 -1.090; H 3.293 -1.311 -2.186; H 4.154 -1.869 -0.752; H 4.010 0.553 -0.736; H 3.127 -0.111 0.635; H 1.765 0.818 -1.988; H 1.925 1.823 -0.541", "run_times": ["ωB97X-D3(BJ) relaxations of a neutral species, with its vibrations, and its single points in four functionals and with spin–orbit coupling, and its ions at that structure, its Hartree–Fock orbitals and its dipole in small fields, in PySCF (18 atoms): 861 s on 8 vCPUs (Intel Xeon).", "ωB97X-D3(BJ) single points of a neutral and its cation, with the neutral's Hartree–Fock orbitals and G0W0 levels, in PySCF (18 atoms): 128 s on 8 vCPUs (Intel Xeon)."]}